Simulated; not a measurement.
{"material": "amorphous Si₇₉Ca₂₁ oxynitride with 56% N", "family": "silicate glasses and oxynitrides", "design": {"base": "Si", "second": "Ca", "second_percent": 21, "third": null, "third_percent": 0, "fourth": null, "fourth_percent": 0, "nitrogen": 56}, "nominal_atomic_percent": {"Ca": 8.76, "N": 32.65, "O": 25.65, "Si": 32.94}, "method": "One cell of this glass, which learned potentials quenched from the melt and DFT then relaxed. One cell's values scatter about the glass's. Springs kept the hot anions from pairing. So fast a quench leaves more disorder than a real glass has, and the composition may really crystallise or unmix. VASP then calculated the cells in r²SCAN+rVV10 at one k-point, without spin. A cell counts as relaxed if no force is over 0.15 eV/Å. A learned potential proposes how the ions follow a strain or a field, and directions in which it slides are pinned. That can leave one cell's modulus a fifth too high. The moduli are Voigt's averages, an upper bound. Neighbours are counted within 1.32 times the cation's usual distance to its three nearest anions, and their means are over the cations. The mean bond length averages each kind of bond's median. The formation energy is from the elements' crystals and molecules, whose runs had their own cutoff and k-meshes, with no correction. The electrons' responses are plain r²SCAN's. The spectrum is of independent electrons on a finer mesh, with the empty bands raised by HSE06's shift. Tauc's line is fitted where α is 30,000 to 200,000 per cm, and no gap is given where it ends well below the cells' lowest transitions. The index is at 633 nm, from ε∞ in a finite field, with that spectrum's dispersion.", "check_against_measurements": {"summary": "Against measurements on dense films and bulk glasses of oxides and oxynitrides, this method's mean error, and its root-mean-square error in a change, were: density 1% low and 5% (45 cases); Young's modulus 18% low and 21% (29 cases); index 1% high and 3% (34 cases); dielectric constant κ 3% low and 37% (76 cases); Tauc gap 13% low and 23% (31 cases, and 1 with no value). Over amorphous materials of all sorts, they were 1% high and 2% for 50 bond lengths, and 1% high and 13% for 53 coordination numbers. No formation energy or thermal conductivity was compared.", "properties": {"density": {"bar": "met", "least_change_taken_as_resolved": "12%"}, "Young's modulus": {"bar": "missed, with an error in a change of 21% (23% among films), against a bar of 11% and 64% for predicting no change", "least_change_taken_as_resolved": "26%"}, "refractive index": {"bar": "missed, with an error in a change of 4.1% among films, against a bar of 3.5% and 19% for predicting no change", "least_change_taken_as_resolved": "7%"}, "dielectric constant κ": {"bar": "missed, with an error in a change of 37% (45% among films), against a bar of 15% and 90% for predicting no change", "least_change_taken_as_resolved": "57%"}, "Tauc gap": {"bar": "missed, with an error in a change of 23%, against a bar of 9% and 39% for predicting no change", "least_change_taken_as_resolved": "26%"}, "mean bond length": {"bar": "missed, with an error in a change of 2.7% among films, against a bar of 2% and 22% for predicting no change", "least_change_taken_as_resolved": "4%"}, "mean coordination number": {"bar": "missed, with an error in a change of 13% (15% among films), against a bar of 10% and 69% for predicting no change", "least_change_taken_as_resolved": "17%"}}}, "atoms_in_the_cell": {"Ca": 9, "N": 32, "O": 25, "Si": 32}, "density_g_per_cm3": 2.836, "youngs_modulus_gpa": 132.81, "mean_coordination": 4.488, "mean_bond_length_angstrom": 1.937, "formation_energy_ev_per_atom": -1.97, "static_dielectric_constant": 8.546, "refractive_index": 1.822, "tauc_gap_ev": 5.215, "bulk_modulus_gpa": 91.763, "shear_modulus_gpa": 52.754, "electronic_dielectric_constant": 3.241, "hse06_gap_between_levels_at_gamma_ev": 4.665, "failures": [], "structure_from_the_learned_potential": {"cubic_cell_side_angstrom": 10.726, "positions_angstrom": {"Ca": [[2.53, 5.341, 1.954], [9.904, 5.135, 1.846], [0.019, 10.199, 2.575], [8.716, 3.698, 8.77], [4.657, 1.592, 6.774], [3.74, 10.633, 2.844], [4.863, 8.5, 6.552], [7.231, 2.461, 4.612], [9.625, 0.5, 9.564]], "N": [[5.796, 6.398, 3.359], [10.676, 1.38, 4.825], [7.454, 4.956, 4.427], [0.4, 7.775, 7.402], [0.38, 1.911, 1.996], [7.172, 5.283, 9.369], [4.978, 9.056, 4.284], [3.245, 2.912, 8.591], [1.091, 1.677, 9.979], [2.913, 1.394, 4.828], [10.308, 6.199, 9.739], [1.875, 6.212, 5.718], [1.91, 10.066, 1.179], [0.982, 2.08, 6.99], [8.659, 10.381, 0.929], [8.544, 7.039, 7.643], [8.985, 1.176, 7.285], [4.016, 10.361, 7.837], [1.061, 4.312, 0.408], [7.719, 5.564, 1.432], [9.29, 9.242, 6.131], [1.465, 10.198, 6.486], [9.928, 8.698, 9.828], [3.171, 4.334, 3.993], [7.111, 7.762, 5.314], [7.524, 7.863, 10.471], [9.691, 6.338, 5.202], [6.841, 10.609, 5.771], [9.705, 3.789, 3.668], [1.792, 9.78, 9.394], [5.588, 9.482, 10.078], [3.726, 0.837, 10.487]], "O": [[0.756, 6.142, 3.135], [9.655, 7.814, 1.436], [7.69, 9.842, 8.343], [9.266, 3.598, 6.228], [4.693, 8.567, 1.819], [1.367, 7.447, 0.626], [5.159, 2.762, 5.019], [5.406, 6.6, 0.279], [1.985, 5.893, 8.665], [0.465, 3.868, 8.586], [4.624, 6.247, 5.634], [4.989, 3.145, 0.288], [9.506, 2.725, 10.588], [6.643, 5.478, 6.687], [6.275, 3.635, 2.551], [8.666, 1.331, 3.082], [3.281, 7.003, 3.516], [2.9, 8.058, 7.488], [6.093, 7.609, 8.24], [4.128, 2.174, 2.617], [6.353, 1.144, 1.78], [5.558, 1.468, 9.012], [0.586, 8.394, 4.659], [7.368, 9.788, 3.175], [3.459, 8.001, 10.359]], "Si": [[7.059, 6.237, 8.03], [0.567, 6.705, 4.606], [6.625, 9.372, 4.601], [4.759, 7.724, 3.259], [0.261, 9.036, 6.171], [1.828, 6.82, 7.324], [0.308, 2.693, 0.484], [2.082, 0.4, 10.518], [1.515, 1.085, 5.666], [2.487, 9.663, 7.826], [9.099, 4.715, 4.91], [10.077, 2.083, 6.358], [3.281, 5.799, 4.761], [6.821, 8.75, 9.18], [1.59, 2.607, 8.501], [5.454, 2.536, 1.731], [6.849, 5.197, 2.786], [4.277, 2.335, 9.767], [8.181, 10.474, 6.797], [3.748, 2.779, 4.198], [10.581, 7.462, 0.122], [10.178, 2.233, 3.345], [7.012, 6.164, 0.065], [8.673, 7.579, 5.989], [4.721, 0.015, 9.325], [2.133, 8.796, 0.05], [9.894, 7.453, 8.549], [6.305, 6.135, 5.116], [8.717, 8.808, 0.433], [0.891, 5.064, 9.614], [4.916, 8.143, 0.266], [7.738, 0.313, 2.175]]}}, "structure_relaxed_by_dft": {"cubic_cell_side_angstrom": 10.726, "positions_angstrom": {"Ca": [[2.532, 5.351, 1.953], [9.903, 5.119, 1.847], [0.007, 10.175, 2.58], [8.738, 3.729, 8.785], [4.674, 1.564, 6.762], [3.705, 10.634, 2.844], [4.872, 8.493, 6.554], [7.236, 2.491, 4.588], [9.62, 0.516, 9.569]], "N": [[5.793, 6.411, 3.358], [10.685, 1.384, 4.825], [7.45, 4.967, 4.421], [0.397, 7.769, 7.396], [0.395, 1.906, 1.996], [7.164, 5.283, 9.372], [4.977, 9.068, 4.281], [3.236, 2.91, 8.592], [1.085, 1.674, 9.975], [2.923, 1.391, 4.835], [10.307, 6.186, 9.733], [1.87, 6.209, 5.709], [1.887, 10.056, 1.171], [0.978, 2.077, 6.991], [8.678, 10.38, 0.939], [8.548, 7.038, 7.646], [8.98, 1.188, 7.284], [4.022, 10.348, 7.845], [1.063, 4.311, 0.408], [7.73, 5.568, 1.435], [9.288, 9.249, 6.141], [1.473, 10.192, 6.48], [9.937, 8.688, 9.838], [3.179, 4.334, 3.982], [7.105, 7.774, 5.319], [7.53, 7.864, 10.47], [9.689, 6.341, 5.201], [6.827, 10.611, 5.782], [9.68, 3.777, 3.662], [1.791, 9.773, 9.388], [5.599, 9.489, 10.095], [3.718, 0.838, 10.493]], "O": [[0.756, 6.131, 3.135], [9.672, 7.82, 1.452], [7.691, 9.859, 8.35], [9.264, 3.607, 6.227], [4.657, 8.574, 1.821], [1.379, 7.421, 0.607], [5.165, 2.757, 5.015], [5.413, 6.604, 0.305], [1.983, 5.886, 8.656], [0.455, 3.862, 8.589], [4.624, 6.249, 5.634], [4.979, 3.145, 0.294], [9.507, 2.73, 10.599], [6.655, 5.492, 6.68], [6.275, 3.64, 2.551], [8.675, 1.327, 3.087], [3.276, 7.001, 3.521], [2.905, 8.049, 7.476], [6.097, 7.618, 8.239], [4.137, 2.162, 2.624], [6.37, 1.151, 1.773], [5.545, 1.47, 9.006], [0.575, 8.396, 4.651], [7.379, 9.794, 3.18], [3.467, 8.005, 10.344]], "Si": [[7.06, 6.238, 8.033], [0.562, 6.704, 4.606], [6.624, 9.38, 4.604], [4.749, 7.733, 3.262], [0.258, 9.037, 6.172], [1.827, 6.817, 7.317], [0.319, 2.692, 0.486], [2.072, 0.393, 10.514], [1.516, 1.082, 5.67], [2.491, 9.653, 7.823], [9.095, 4.72, 4.903], [10.077, 2.091, 6.356], [3.28, 5.796, 4.764], [6.825, 8.758, 9.186], [1.586, 2.604, 8.497], [5.459, 2.535, 1.731], [6.846, 5.209, 2.783], [4.267, 2.337, 9.768], [8.176, 10.485, 6.8], [3.748, 2.779, 4.198], [10.583, 7.445, 0.123], [10.182, 2.228, 3.342], [7.014, 6.166, 0.069], [8.668, 7.583, 5.991], [4.718, 0.011, 9.337], [2.134, 8.786, 0.044], [9.895, 7.457, 8.549], [6.303, 6.144, 5.114], [8.725, 8.806, 0.435], [0.897, 5.06, 9.614], [4.916, 8.148, 0.27], [7.749, 0.313, 2.174]]}}, "run_times": ["melt and quench on the learned potential PET-MAD-S 1.6 (with VASP's single points, to correct its pressure), 6 runs (98 to 103 atoms): 5,725 to 6,172 s each on 4 vCPUs (AMD EPYC).", "r²SCAN+rVV10 relaxation in VASP, 6 runs (98 to 103 atoms): 343 to 948 s each on 16 vCPUs (AMD EPYC, Intel Xeon).", "r²SCAN response to a field in VASP, 4 runs (98 to 103 atoms): 988 to 3,851 s each on 16 vCPUs (AMD EPYC, Intel Xeon).", "r²SCAN+rVV10 force constants in VASP, 4 runs (98 to 103 atoms): 360 to 636 s each on 16 vCPUs (AMD EPYC, Intel Xeon).", "r²SCAN+rVV10 elastic constants in VASP, 6 runs (98 to 103 atoms): 658 to 954 s each on 16 vCPUs (AMD EPYC, Intel Xeon).", "HSE06 levels in VASP, 4 runs (98 to 103 atoms): 145 to 216 s each on 16 vCPUs (AMD EPYC).", "r²SCAN optical spectrum in VASP, 4 runs (98 to 103 atoms): 536 to 866 s each on 16 vCPUs (AMD EPYC)."]}